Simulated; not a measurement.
{"formula": "Sr2Pt3AuZn4", "space_group": "P-4m2", "property": "plasma frequency and Fermi velocity", "method": {"name": "r²SCAN", "program": "The DFT code and BoltzTraP2 26.3.1", "known_error": "In our tests on 28 metals, its plasma frequencies missed the measured ones by 13% in the median and were mostly too high, most of all in the magnets Fe and FeSn, at 1.7 and 2.6 times the measured."}, "notes": ["BoltzTraP2 interpolated the bands from 660 irreducible k-points. The sums over the Fermi surface are at 300 K, without spin–orbit coupling. The plasma frequency is Drude's, unscreened. All electrons are taken to have one mean free path λ, which isn't calculated. Correlations that make electrons heavier are left out."], "values": {"plasma_frequency_eV": 4.45, "rms_fermi_velocity_1e5_m_per_s": 6.69, "resistivity_times_mean_free_path_1e-16_ohm_m2": 17.5, "lowest_plasma_frequency_eV": 3.12, "highest_plasma_frequency_eV": 4.98, "resistivity_times_mean_free_path_along_best_axis_1e-16_ohm_m2": 14.2, "resistivity_times_mean_free_path_along_worst_axis_1e-16_ohm_m2": 32.8}, "structure": {"cell": {"a": 4.397, "c": 10.297}, "sites": [["Sr", "2g", 0, 0.5, 0.2503], ["Pt", "1a", 0, 0, 0], ["Pt", "2g", 0, 0.5, 0.6264], ["Au", "1b", 0.5, 0.5, 0], ["Zn", "1c", 0.5, 0.5, 0.5], ["Zn", "1d", 0, 0, 0.5], ["Zn", "2g", 0, 0.5, 0.869]], "relaxed_in": "r²SCAN", "starting_structure": "a calculated one from the Alexandria database"}, "ground_state": {"method": "r²SCAN", "program": "dft", "energy_above_hull_meV_per_atom": 23, "magnetic_order": "none"}, "notes_on_the_results": {"notes": ["The plasma frequency is 4.98 eV in the ab plane and 3.12 along c, with a root mean square of 4.45. On their own k-mesh, these sums have 0.34 states per eV and atom at the Fermi level.", "The resistivity times λ is 14.2 × 10⁻¹⁶ Ω m² in the ab plane and 32.8 along c, with a harmonic mean of 17.5."]}, "run_times": {"this_property": ["r²SCAN single point with band energies (10 atoms, 256 k-points, bands at 50 k-points): 35 s on 4 vCPUs (AMD EPYC).", "r²SCAN single point with band energies, 6 runs (10 atoms, 256 k-points): from 15 s (bands at 115 k-points) to 40 s (bands at 320 k-points) on 16 vCPUs (AMD EPYC), summing to 2.9 min.", "BoltzTraP2, band interpolation and Boltzmann transport, 4 runs (10 atoms, 9 bands): from 10 s (115 irreducible k-points) to 13 s (660 irreducible k-points) on 4 vCPUs (AMD EPYC), summing to 47 s.", "Together these used 51 vCPU-minutes."]}}